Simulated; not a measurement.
{"formula": "WSi2", "space_group": "I4/mmm", "property": "the elastic constants, and the bulk, shear and Young's moduli", "method": {"name": "small strains, starting from the crystal as relaxed in PBEsol", "program": "our DFT code", "run_in": "PBEsol", "as_run": ["Our DFT code strained the relaxed crystal, in PBEsol."], "in_general": "The cell is strained slightly along each independent direction, its atoms are relaxed, and the elastic constants are read from the stresses, in the ground state's own method and magnetic order. The moduli are Hill's means for a dense polycrystal at 0 K. They say how a perfect crystal gives at first, and nothing of when it yields or breaks. Our DFT code, VASP or ABINIT gives the forces and stresses, and our own scripts fit the constants to them. Outside our DFT code they also relax the atoms, and they correct VASP's stress for its cutoff."}, "notes": ["Our DFT code strained the relaxed crystal, in PBEsol."], "values": {"bulk_modulus_in_GPa": 234, "shear_modulus_in_GPa": 200, "Young's_modulus_in_GPa": 467}, "structure": {"cell": {"a": 3.203, "c": 7.815}, "sites": [["W", "2a", 0, 0, 0], ["Si", "4e", 0, 0, 0.3346]], "relaxed_in": "PBEsol", "starting_structure": "a measured one from the Crystallography Open Database"}, "notes_on_the_results": {"notes": ["Elastic constants in GPa (atoms relaxed under strains of about 2%, x along a and y in the plane of a and b): C₁₁ = 443, C₁₂ = 128, C₁₃ = 101, C₃₃ = 563, C₄₄ = 211, C₆₆ = 213.", "A polycrystal, by Hill's mean: bulk modulus 234 GPa, shear modulus 200 GPa, Young's modulus 467 GPa, Poisson's ratio 0.17."]}, "run_times": {"this_calculation": ["Our DFT code, PBEsol relaxation in a fixed cell for the elastic constants, 4 runs (3 atoms, 23×23×23 k-mesh, 3 steps): 12 to 25 s each on 16 vCPUs, summing to 69 s."]}}